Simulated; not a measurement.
{"formula": "Ca4Zr3TaN8", "space_group": "R-3m", "property": "relaxed structure and formation energy", "method": {"name": "r²SCAN", "program": "dft", "known_error": "On compounds other than oxides and halides in our tests, it missed measured formation enthalpies by 0.06 eV per atom and volumes by 1.6% on average. Its competing phases and elements may have used any of our builds. Put on one zero, their energies agreed within 0.13 meV per atom in nine of ten, but about one magnetic run in fifty ended in another state."}, "notes": ["A learned potential took the relaxation's first steps, and DFT finished it. No distortion of lower symmetry was looked for, except any that an order of spins or orbitals brings, so the crystal may be unstable against one.", "The values with spin–orbit coupling rest on a further run, with no atom moved. All the others leave it out.", "The hull is built from a list of measured and predicted phases of these elements, in the same method. Most of those were relaxed by a learned potential and then loosely by DFT, which in a few left the potential's cell as it was.", "In our tests the cohesive energies of 22 transition metals missed by 0.4 eV per atom on average, and a compound carries its elements' errors in proportion.", "The states at the Fermi level are averaged over about 0.1 eV.", "A label such as Ca1 counts that element's sites, in the structure's order.", "The formation energy is relative to fcc Ca, ω-Zr (lower in r²SCAN than its usual form), bcc Ta and N₂ molecules.", "Our list of phases has no other structure of this formula, so none was compared."], "values": {"formation_energy_eV_per_atom": -1.695, "energy_above_hull_meV_per_atom": 0, "cohesive_energy_eV_per_atom": 6.17, "band_gap_eV": 0.0, "states_at_fermi_level_per_eV_per_atom": 0.13, "unenhanced_sommerfeld_coefficient_mJ_per_K2_per_mol_of_atoms": 0.31, "density_g_per_cm3": 5.85, "volume_Å3_per_atom": 12.91, "magnetic_order": "none", "formation_energy_with_spin_orbit_eV_per_atom": -1.695, "band_gap_with_spin_orbit_eV": 0.0, "states_at_fermi_level_with_spin_orbit_per_eV_per_atom": 0.13, "dimensions_of_bonding": 3, "is_polar": false, "nearest_neighbours_Å": {"Ta–N": 2.18, "Zr–N": 2.24, "Ca–N": 2.45}, "neighbours": {"Ca1": "6 N at 2.53 Å [CaN₆ octahedron, angles 84 to 96°]", "Ca2": "6 N (4 at 2.45 and 2 at 2.47 Å) [CaN₆ octahedron, angles 80 to 100°]", "Zr": "6 N (2 at 2.24 and 4 at 2.26 Å), 4 Zr at 3.27 Å and 2 Ta at 3.27 Å [ZrN₆ octahedron, angles 83 to 97°]", "Ta": "6 N at 2.18 Å and 6 Zr at 3.27 Å [TaN₆ octahedron, angles 87 to 93°]", "N1": "3 Zr at 2.24 Å and 3 Ca at 2.47 Å", "N2": "1 Ta at 2.18 Å, 2 Zr at 2.26 Å and 3 Ca (2 at 2.45 and 1 at 2.53 Å)"}, "shortest_distances_of_other_pairs_Å": {"Ca–Ca": 3.27, "Ca–Zr": 3.37, "Ca–Ta": 3.37}, "lowest_mixture_of_other_formulas": [{"formula": "Ca3Zr2TaN6", "space_group": "C2/m", "share_of_atoms": 0.75, "formation_energy_eV_per_atom": -1.672, "structure_is_from": "Alexandria"}, {"formula": "CaZrN2", "space_group": "R-3m", "share_of_atoms": 0.25, "formation_energy_eV_per_atom": -1.767, "structure_is_from": "the Materials Project"}], "energy_above_that_mixture_meV_per_atom": 0}, "structure": {"cell": {"a": 6.541, "c": 16.719}, "sites": [["Ca", "3a", 0, 0, 0], ["Ca", "9e", 0.5, 0, 0], ["Zr", "9d", 0.5, 0, 0.5], ["Ta", "3b", 0, 0, 0.5], ["N", "6c", 0, 0, 0.2383], ["N", "18h", 0.1609, 0.8391, 0.5709]], "relaxed_in": "r²SCAN", "before_relaxation": {"source": "a calculated one from the Alexandria database", "space_group": "R-3m", "cell": {"a": 6.581, "c": 16.823}, "sites": [["Ca", "3a", 0, 0, 0], ["Ca", "9e", 0.5, 0, 0], ["Zr", "9d", 0.5, 0, 0.5], ["Ta", "3b", 0, 0, 0.5], ["N", "6c", 0, 0, 0.2388], ["N", "18h", 0.1607, 0.8393, 0.5713]]}}, "notes_on_the_results": {"notes": ["Through its 6 N, Ca1 shares edges with 6 Ca and 6 Zr, and corners with 6 Ta. Through its 6 N, Ca2 shares edges with 6 Ca, 4 Zr and 2 Ta, and corners with 6 Zr. Through its 6 N, Zr shares edges with 6 Ca, 4 Zr and 2 Ta, and corners with 6 Ca. Through its 6 N, Ta shares edges with 6 Ca and 6 Zr, and corners with 6 Ca.", "The relaxed crystal is itself among the listed phases, one from Alexandria.", "No lower state came from starting with parallel spins.", "Its Fermi level lies about 0.9 eV above a gap of about 0.7 eV, with 1 electron between them for every 16 atoms."]}, "run_times": {"relaxation_and_ground_state": ["The learned potential PET-MAD, first guess at the structure, which DFT may not use (16 atoms): 16 s on 4 vCPUs (Intel Xeon).", "r²SCAN single point, 4 runs (16 atoms): from 12 s (196 k-points, light settings) to 19 s (196 k-points, spin-polarised, light settings) on 4 vCPUs (AMD EPYC), summing to 64 s.", "r²SCAN single point (16 atoms, 10×10×10 k-mesh): 21 s on 16 vCPUs (AMD EPYC).", "r²SCAN relaxation (16 atoms, 6×6×6 k-mesh, 6 steps): 12 s on 16 vCPUs (AMD EPYC).", "r²SCAN single point with band energies (16 atoms, 6×6×6 k-mesh, bands at 111 k-points): 11 s on 16 vCPUs (AMD EPYC).", "r²SCAN single point with density of states (16 atoms, 108 k-points, 864-point k-mesh for the density of states): 9 s on 16 vCPUs (AMD EPYC).", "r²SCAN+SOC single point with density of states (16 atoms, 108 k-points, 864-point k-mesh for the density of states): 32 s on 16 vCPUs (AMD EPYC).", "Together these used 28 vCPU-minutes."]}}